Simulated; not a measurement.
{"fragment": "I", "formula": "I", "covered_by": "CH2CHCH2*, 2 in the cell, or 1.7 a nm²", "face": "NiSi(111)", "about": "Part of a network of reactions for the thermal atomic layer deposition of NiSi on itself. The slab was cut from the crystal at rev-vdW-DF2's lattice (a = 5.156, b = 3.364, c = 5.600 Å), and is 8.2 Å thick, with its lowest 57% of atoms held and Ni and Si outermost. In rev-vdW-DF2 it had the lowest surface energy, by only 1 to 3%, of 39 endings of 9 low-index faces that aren't polar, each in its smallest cell, at chemical potentials midway between those of the film's equilibria with its two neighbouring solids. In rev-vdW-DF2's tests of this slab with Cl, CO and an adatom, a finer k-mesh than the energies' moved an energy of adsorption by up to 0.01 eV (0.8%), a wider cell (where the site was the same) by 0.009 eV (0.7%), and more held layers by 0.03 eV (2.3%), where the percentages are of those energies' mean size.", "method": "Plane-wave PAW DFT in our DFT code. rev-vdW-DF2 made the structures and vibrations, from starts that learned potentials proposed, and r²SCAN+rVV10, optB88-vdW and RPBE are single points on those structures. optB88-vdW is close kin to rev-vdW-DF2, so their agreement shows little. RPBE has no dispersion, so it binds large fragments too weakly, to the slab and to each other. A star marks what is adsorbed. Energies are electronic, with no zero-point energy unless they say so. PET-MAD ran with D3 dispersion. The slab is Ni42Si48, with its lowest 51 atoms held, in a cell of 1.16 nm² by 25 Å, with a dipole correction. Its k-mesh is 2×2 shifted for structures and 3×3 shifted for energies, which are extrapolated from a Gaussian smearing of 0.2 eV. Each energy had a search for lower electronic states. rev-vdW-DF2's also tested for a magnet, and the other methods have spin only where it found one. In a bond or a structure the slab's atoms are marked (s) and the layer's (l), and z is from the slab's highest atom under the layer alone. Atoms count as bonded within 1.22 times the sum of their covalent radii plus 0.1 Å, and hollows of different stacking aren't told apart. Wavenumbers are with the slab held still, so by the reduced mass the stretch of a bond to one of its atoms is too low, by up to about half where that atom is much the lighter. The layer is held still too, so the stretch of a heavy atom's bond to one of its light atoms can be several times too low. The layer's copies are spectators, and whatever the equation names is added to them. Every structure has that same count, which stay whole on the slab but are arranged anew, and its energy is taken against the layer alone, as its own search arranged it, which needn't be the lowest way. What is added can squeeze the spectators into the rest of a small cell, which can cost more than on a wide face at this coverage. Only a metal atom that is added, bare or in a complex, may bond to spectators, and not if one of its ligands is their like. Any other bond to one counts as another species, and so as another step. Whether such a layer would form, or last at a process's temperature, isn't tested here.", "the_layer_alone_in_rev-vdW-DF2": {"copies_by_their_bonds": {"C to 1 Si (×3)": 2}}, "known_errors": ["Against 9 binding energies of H, O and small molecules on Ru, Rh and Ir, derived from measurements, the mean absolute error was 0.33 eV (29% of the mean size) in rev-vdW-DF2, 0.49 (43%) in r²SCAN+rVV10, 0.33 (29%) in optB88-vdW and 0.29 (25%) in RPBE. In rev-vdW-DF2, all of them were too strong. RPBE's error is mostly that of NH₃ and two alkanes, which it binds too weakly or not at all. In rev-vdW-DF2, 7 differences between them of over 0.2 eV (0.61 on average) were 25% off, and 100% had the right sign. So rev-vdW-DF2 missed our pass mark (0.2 eV and 25%, with differences under 50% off and 85% right in sign). Trends between faces are barely tested. No measured case had a halogen, a precursor or a large ligand, or was on Mo or a compound.", "That check is of clean faces. Among spectators only two values were checked, water's binding among O on Ru and CO's barrier to burning among O on Rh (with 0.44 of a layer, against the measured 0.5), and the mean absolute error was 0.18 eV (20% of the mean size) in rev-vdW-DF2, 0.33 (37%) in r²SCAN+rVV10, 0.18 (21%) in optB88-vdW and 0.27 (30%) in RPBE. These are too few for a pass.", "A lower arrangement may exist. A fragment that is no step's reactant has seldom had such a start.", "Of 161 random states and tops on covered faces, a search twice as long from another seed found one lower by over 0.1 eV for 29 (18%), by 1.12 eV at most, and only a higher one for 25. It found one for 1 of the 2 that had none.", "In 14 random cases with no spin in the narrower cells, VASP's r²SCAN+rVV10 gave the saddles' heights over their two ends within 0.008 eV of this program's on average (1.0% of their mean size), and 0.04 eV at worst."], "search": "The learned potential PET-MAD relaxed 62 starts, and then 32 changes to the lowest. Another learned potential relaxed the lowest again. DFT relaxed 3 of the proposed structures.", "reaction": "I(g) → I*", "its_energy_eV": {"covered": {"rev-vdW-DF2": -2.89, "r²SCAN+rVV10": -3.01, "optB88-vdW": -2.9, "RPBE": -2.38, "range": "0.63 eV, 23% of their mean size (0.12 eV without RPBE)", "signs": "agree"}, "clean": {"rev-vdW-DF2": -2.8, "r²SCAN+rVV10": -2.91, "optB88-vdW": -2.8, "RPBE": -2.33}}, "rise_from_the_clean_face_eV": {"rev-vdW-DF2": -0.09, "r²SCAN+rVV10": -0.1, "optB88-vdW": -0.1, "RPBE": -0.05, "range": "0.05 eV, of values near zero (0.01 eV without RPBE)", "signs": "agree"}, "in_rev-vdW-DF2": {"bonded": "I to 1 Si", "bonded_on_the_clean_face": "I to 1 Si", "bonds_to_the_slab_Å": {"I1–Si(s)": [2.53]}, "bader_charge_e": -0.47, "work_function_eV": {"the_layer_alone": 4.2, "with_it": 4.39}, "to_the_nearest_spectators_Å": ["I1–C(l) 4.06", "I1–H(l) 4.45"], "structure_Å": "I1 0.00 0.00 2.42; Si(s) 0.54 0.16 -0.05; C(l) 0.01 3.97 1.57; H(l) 4.39 0.30 1.77"}, "run_times": ["a search for a fragment's layers with the learned potential PET-MAD (154 atoms): 4,420 s on 16 vCPUs (AMD EPYC).", "anneals by molecular dynamics, and relaxations with a learned potential, and not DFT (106 atoms): 54 s on one shared H100.", "relaxations with a learned potential, and not DFT, 2 runs (106 to 107 atoms): 1 s each on one shared H100.", "rev-vdW-DF2 relaxation of a slab in our DFT code, 5 runs (106 to 107 atoms): 76 to 260 s each on 16 vCPUs (AMD EPYC, Intel Xeon).", "rev-vdW-DF2 single point on a slab in our DFT code, with a search for lower electronic states, 4 runs (106 to 107 atoms): 37 to 780 s each on 16 vCPUs (AMD EPYC, Intel Xeon).", "a search for a fragment's poses with the learned potential PET-MAD (91 atoms): 94 s on 16 vCPUs (AMD EPYC).", "a search for a fragment's poses among spectators with the learned potential PET-MAD (107 atoms): 309 s on 16 vCPUs (Intel Xeon).", "r²SCAN+rVV10 single point on a slab in our DFT code, with a search for lower electronic states, 2 runs (106 to 107 atoms): 218 to 316 s each on 16 vCPUs (Intel Xeon).", "optB88-vdW single point on a slab in our DFT code, with a search for lower electronic states, 2 runs (106 to 107 atoms): 78 to 84 s each on 16 vCPUs (AMD EPYC, Intel Xeon).", "RPBE single point on a slab in our DFT code, with a search for lower electronic states, 2 runs (106 to 107 atoms): 55 to 63 s each on 16 vCPUs (AMD EPYC, Intel Xeon).", "rev-vdW-DF2 force constants of an adsorbate by finite differences in our DFT code (107 atoms): 94 s on 16 vCPUs (AMD EPYC)."]}